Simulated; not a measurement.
{"formula": "ZnIn2Te2Se2", "space_group": "P1", "property": "refractive index and optical absorption", "method": {"name": "r²SCAN+rVV10 by independent particles, moved to HSE06's gap, without excitons, local fields, phonons or spin–orbit coupling", "program": "dft", "known_error": "In our tests on 54 crystals with direct gaps over 1.2 eV, it missed the refractive index measured below the gap by 3% on average, while Abbe numbers were about a quarter too high, and absorption near the edge was often only half the measured."}, "notes": ["If p, d or f levels of Te form a band edge, spin–orbit coupling mixes them, which can shrink the spread between polarisations.", "The onsets share the error of HSE06's gap. In our tests on 150 semiconductors to which it gave 1 to 4 eV, HSE06 missed the measured gap by 0.3 eV on average, and was up to about 1 eV too narrow in ionic ones.", "The remaining notes are on the crystal's structure and ground state.", "The gap in r²SCAN+rVV10 is typically 20 to 30% too narrow, by our tests.", "With spin–orbit coupling a gap in r²SCAN+rVV10 is usually too narrow, so it needn't be nearer the real one than the gap without."], "caution": "Some of these results are doubtful; see the notes after them.", "values": {"refractive_index_at_long_wavelengths": 2.8, "electronic_permittivity": 7.83, "refractive_index_at_589_nm": 3.23, "refractive_index_at_589_nm_by_polarisation": {"at 54° from c": 3.19, "at 33° from a": 3.21, "at 38° from b": 3.28}, "birefringence_at_long_wavelengths": 0.095, "birefringence_at_589_nm": 0.09, "abbe_number": null, "onset_of_direct_absorption_at_1_per_μm_eV": 1.77, "onset_above_band_gap_eV": 0.14, "onset_of_direct_absorption_at_10_per_μm_eV": 2.6, "direct_absorption_at_589_nm_per_μm": 3.7, "efficiency_of_an_ideal_solar_cell_0.5_μm_thick_by_direct_absorption_percent": 25.9}, "structure": {"cell": {"a": 5.873, "b": 5.975, "c": 7.273, "alpha": 113.28, "beta": 113.78, "gamma": 89.95}, "sites": [["Zn", "1a", 0, 0, 0], ["In", "1a", 0.5018, 0.4708, 0.0062], ["In", "1a", 0.7307, 0.2332, 0.5034], ["Te", "1a", 0.1323, 0.6365, 0.7302], ["Te", "1a", 0.9264, 0.8531, 0.2739], ["Se", "1a", 0.344, 0.367, 0.2568], ["Se", "1a", 0.6118, 0.0805, 0.7504]], "relaxed_in": "r²SCAN+rVV10", "starting_structure": "a calculated one from the Open Quantum Materials Database"}, "ground_state": {"method": "r²SCAN+rVV10", "program": "dft", "energy_above_hull_meV_per_atom": 10, "magnetic_order": "none"}, "notes_on_the_results": {"notes": ["Every transition is moved up by 0.38 eV, which makes the least direct gap 1.62 eV, as in HSE06. That is also its band gap.", "The transition across r²SCAN+rVV10's least direct gap, at Γ, is allowed: its Kane energy 2|p|²/m is 3.55 eV, as a mean over polarisations.", "Some polarisation reaches 1 per μm at 1.65 eV, and at 2.04 eV all of them do, a spread of 0.39 eV. The first polarisation lies at 26° from c and the last at 52° from b, 89° apart.", "Up to 9 eV, the mean ε₂, smoothed, has a peak of 12 at 5.2 eV.", "Light of 589 nm lies above the direct gap, so the index there is the real part of a complex one, which we haven't tested and which can change fast with the wavelength. The mean index rises by 0.3014 from 656 to 486 nm, for an Abbe number of 7.4, which doesn't count, since the crystal absorbs at or near those wavelengths.", "Sunlight (AM1.5G) offers 24.7 mA/cm² above the band gap of 1.62 eV, of which a film 500 nm thick on a mirror, with no reflection at its front, absorbs 21.3. With only the radiative loss of a perfect absorber with that gap, a film's efficiency would be 25.9%.", "Spin–orbit coupling, which is left out, narrows the least direct gap by 0.16 eV, and may move the onsets by as much. The absorption at 589 nm could then be much stronger."]}, "run_times": {"this_property": ["HSE06 single point with band energies (7 atoms, 100 k-points, bands at 4 k-points): 49 s on 16 vCPUs (AMD EPYC).", "r²SCAN+rVV10 single point with independent-particle optics, 2 runs (7 atoms, 96 k-points): 53 s (1 k-point for the optics, 12 empty bands) and 13 min (38 empty bands) on 4 vCPUs (AMD EPYC).", "Together these used 69 vCPU-minutes."]}}